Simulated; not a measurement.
{"formula": "Mg3Bi2", "space_group": "P-3m1", "property": "point defect", "of": {"defect": "N on Bi's site"}, "method": {"name": "HSE06 supercell at one k-point, with the atoms held where r²SCAN+rVV10 left them after a search in PBEsol, and corrected for its size", "program": "VASP 6.6.1, with our DFT code for the band gap and the permittivities, and pydefect 0.10.1 for the correction"}, "notes": ["An electron that might trap itself beside it wasn't sought. Only the nearest neighbours are listed, so longer bonds may be left out.", "The remaining notes are on the crystal's structure and ground state.", "Without spin–orbit coupling, the gap in r²SCAN+rVV10 of a compound of Pb, Bi or Po can be far wider than the real one, as it is in PbTe and Bi₂Te₃.", "With spin–orbit coupling a gap in r²SCAN+rVV10 is usually too narrow, so it needn't be nearer the real one than the gap without."], "caution": "Some of these results are doubtful; see the notes after them.", "values": {"host_band_gap_eV": 0.24, "stable_charges": [0], "transition_levels": []}, "structure": {"cell": {"a": 4.647, "c": 7.373}, "sites": [["Mg", "1a", 0, 0, 0], ["Mg", "2d", "1/3", "2/3", 0.3711], ["Bi", "2d", "1/3", "2/3", 0.7773]], "relaxed_in": "r²SCAN+rVV10", "starting_structure": "a calculated one from the Materials Project"}, "ground_state": {"method": "r²SCAN+rVV10", "program": "our DFT code", "energy_above_hull_meV_per_atom": 0, "magnetic_order": "none"}, "notes_on_the_results": {"notes": ["Charges from +2 to −2 were calculated, in a supercell of 50 atoms whose images lie 10.9 Å apart. There, at one mean-value k-point, away from Γ, VASP relaxed 18 defect structures with PBEsol, and then, with r²SCAN+rVV10, the best at each charge that the defect held. A relaxation stops, often at its first step in the second functional, once it is predicted to gain under 4 meV more in the first or 8 meV in the second, and that gain is counted. One that runs out of steps may have up to 50 meV left. The size correction (after Kumagai and Oba) uses a static permittivity of 27 to 31 by axis, from our DFT code's perturbation theory with r²SCAN. That functional gives this crystal a direct gap of only 0.47 eV, so the permittivity is a rough one, from a coarse k-mesh that avoids the points of high symmetry.", "VASP then ran HSE06 on one of the defect's structures and on the perfect cell, with the atoms held. Those are the states that were stable in r²SCAN or might become so, and the hybrid hasn't tested any other charge. The valence-band top is the perfect cell's highest level, moved by r²SCAN's step from its k-point to the true top, and the gap of 0.2 eV is HSE06's by our DFT code. Spin–orbit coupling is left out, and may narrow that gap by up to about 1 eV.", "The defect is neutral at every Fermi level, with no level found in the gap. No positive state was found to be stable in the gap. No negative state was found to be stable in the gap.", "Counting from the valence-band top, the study from r²SCAN+rVV10's energies, in the same gap, has no level in the gap.", "At a charge of 0, it has 5 Mg at 2.11 to 2.17 Å, where Bi had 7 Mg at 2.90 to 3.15 Å (of which 2 Mg are now 4.20 to 4.35 Å away), and lies 0.9 Å off the site, and 2 Mg atoms have moved 1.0 to 1.3 Å towards the defect's site.", "The remaining notes are on the crystal's structure and ground state.", "Spin–orbit coupling takes the ground state's density of states at the Fermi level from 0.00 to 0.03 per eV per atom."], "on_the_method": {"known_error": "This sort of defect wasn't checked systematically, but donors' levels deeper than 0.1 eV were 0.3 eV from measured ones on average, and anion vacancies' 0.5 eV."}}, "run_times": {"this_property": ["Our DFT code, r²SCAN single point, 2 runs (5 atoms): 4 s (75 k-points) and 11 s (320 k-points) on 4 vCPUs (Intel Xeon).", "Our DFT code, r²SCAN single point with band energies, 4 runs (5 atoms, 240 k-points): from 4 s (bands at 4 k-points) to 10 s (bands at 118 k-points) on 4 vCPUs, summing to 24 s.", "Our DFT code, HSE06 single point with band energies, 4 runs (5 atoms, 144 k-points): from 16 s (bands at 2 k-points) to 49 s (bands at 4 k-points) on 16 vCPUs, summing to 2.3 min.", "Our DFT code, r²SCAN single point with band energies (5 atoms, 196 k-points, bands at 4 k-points): 6 s on 4 vCPUs (Intel Xeon).", "Our DFT code, r²SCAN DFPT permittivity and Born charges with their ground state (5 atoms, 75 k-points): 2.3 min on 4 vCPUs (Intel Xeon).", "Our DFT code, r²SCAN DFPT Γ-point phonons with their ground state (5 atoms, 75 k-points): 4.1 min on 4 vCPUs (Intel Xeon).", "pydefect, finite-size charge corrections, 16 runs: 2 to 3 s each on 4 vCPUs (AMD EPYC), summing to 39 s.", "Its runs, timed or not, include those on the perfect crystal, and the semilocal search for the defect's structures."]}}